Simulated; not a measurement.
{"formula": "NdSbO4", "space_group": "P2_1/c", "property": "dielectric response", "method": {"name": "r²SCAN perturbation theory, at 0 K", "program": "our DFT code", "known_error": "In our tests against measurements, in r²SCAN, electronic permittivities of main-group and closed-shell compounds were typically 4% too high (65 crystals), and static ones under 20 were 4% off (85, mostly measured at room temperature); in oxides with 4f in the core, three electronic ones were within 7% and four static ones under 30 were 1 to 22% off."}, "notes": ["The indices and the reflectance, at normal incidence, hold well below the gap and above the vibrations, and the polarisability is by Clausius and Mossotti's relation. A single permittivity is a mean over directions, and the single index and the reflectance follow from the mean electronic permittivity. The principal indices are listed lowest first, and the birefringence is their spread.", "Tensors have x along a and y in the plane of a and b, and a Born tensor is that of the atom at its site's listed position, with a row for each direction of the field. An element's sites are numbered in the structure's order.", "The listed frequencies are harmonic, at Γ and transverse, with each degenerate set given once. Stability away from Γ wasn't calculated.", "The values leave out spin–orbit coupling.", "The remaining notes are on the crystal's structure and ground state.", "Nd is calculated as trivalent, with its 4f electrons held in the core, so their moment and levels are left out. Its PAW file is pslibrary's, regenerated with an added f projector that was set by agreement with VASP.", "The gap in r²SCAN is usually too narrow, but the 4f levels that are left out, above all Pr's and Tb's, can really lie inside a wide gap, and make the real one narrower still.", "The ground state's values with spin–orbit coupling are our DFT code's without it, plus the changes that VASP finds in r²SCAN, since our DFT code can't add it with our PAW files that hold 4f electrons in the core."], "caution": "The crystal's structure or ground state is in some doubt; see the notes after the results.", "structure": {"cell": {"a": 7.678, "b": 5.52, "c": 7.675, "beta": 100.36}, "sites": [["Nd", "4e", 0.1508, 0.2258, 0.3994], ["Sb", "4e", 0.3365, 0.7317, 0.1987], ["O", "4e", 0.1203, 0.5237, 0.1735], ["O", "4e", 0.1729, 0.5032, 0.6298], ["O", "4e", 0.3325, 0.6417, 0.9452], ["O", "4e", 0.4398, 0.0886, 0.7968]], "relaxed_in": "r²SCAN", "starting_structure": "a calculated one from the Materials Project"}, "values": {"static_permittivity": 14.9, "electronic_permittivity": 4.14, "ionic_permittivity": 10.8, "refractive_index": 2.03, "principal_refractive_indices": [2.0, 2.043, 2.058], "birefringence": 0.058, "reflectance_below_the_gap": 0.116, "electronic_polarisability_Å3_per_formula_unit": 9.76, "static_permittivity_tensor": [[15.7, 0, 2.1], [0, 14.9, 0], [2.1, 0, 14.2]], "electronic_permittivity_tensor": [[4.01, 0, 0.04], [0, 4.24, 0], [0.04, 0, 4.17]], "born_charges_e": [{"site": "Nd", "mean": 4.05, "tensor": [[3.76, 0.16, -0.06], [0, 4.34, 0.03], [-0.1, 0.04, 4.06]]}, {"site": "Sb", "mean": 4.99, "tensor": [[4.76, -0.2, 0.03], [0.3, 5.04, -0.04], [0.04, 0.58, 5.15]]}, {"site": "O1", "mean": -2.37, "tensor": [[-2.65, 0.01, -0.18], [0.01, -2.39, 0.24], [-0.09, 0.23, -2.08]]}, {"site": "O2", "mean": -2.3, "tensor": [[-1.81, -0.29, -0.03], [-0.27, -2.59, -0.34], [-0.02, -0.38, -2.49]]}, {"site": "O3", "mean": -2.22, "tensor": [[-1.52, -0.36, 0.31], [-0.33, -1.96, -0.14], [0.25, 0.02, -3.16]]}, {"site": "O4", "mean": -2.15, "tensor": [[-2.53, -0.72, -0.07], [-0.55, -2.44, -0.38], [-0.08, -0.37, -1.48]]}], "infrared_active_frequencies_cm-1": [85, 111, 142, 148, 152, 169, 189, 213, 215, 223, 226, 273, 278, 297, 304, 313, 332, 346, 373, 405, 410, 433, 441, 474, 514, 550, 566, 614, 665, 676, 697, 739, 758], "permittivity_that_each_adds": [0.21, 2.2, 0.0, 0.85, 1.19, 0.12, 0.0, 0.07, 0.08, 0.01, 0.23, 0.35, 0.42, 0.19, 0.51, 0.26, 0.0, 1.4, 0.4, 0.49, 0.21, 0.29, 0.23, 0.27, 0.2, 0.19, 0.0, 0.05, 0.18, 0.1, 0.05, 0.02, 0.02], "other_optical_frequencies_cm-1": [65, 97, 102, 106, 138, 146, 149, 159, 171, 183, 191, 220, 231, 271, 279, 292, 310, 336, 356, 367, 375, 377, 427, 436, 457, 457, 491, 530, 538, 558, 602, 654, 677, 680, 720, 759], "highest_polar_longitudinal_frequency_cm-1": 777}, "ground_state": {"method": "r²SCAN", "program": "our DFT code", "energy_above_hull_meV_per_atom": 0, "magnetic_order_without_4f_moments": "none"}, "notes_on_the_results": {"notes": ["Of the 10.8 that the ions add to the mean permittivity, 2.20 comes from the vibration at 111 cm⁻¹ (kinetic energy 46% Nd, 35% O and 19% Sb), 1.40 from that at 346 cm⁻¹ (90% O) and 1.19 from that at 152 cm⁻¹ (52% O, 36% Nd and 12% Sb). The lowest vibration that adds 0.1 or more is at 85 cm⁻¹ (87% Nd and 12% O), and adds 0.21. The polar vibrations' mean frequency, weighted by what each adds and taken over inverse squares, is 174 cm⁻¹.", "The lowest optical vibration's kinetic energy is 80% Nd and 11% Sb, and the highest one's 99% O.", "The structure's symmetry forbids piezoelectricity.", "The remaining notes are on the crystal's structure and ground state.", "Learned potentials relaxed some other structures of this formula and put them higher, and DFT didn't calculate them, so one may still be lower."]}, "run_times": {"this_property": ["Our DFT code, r²SCAN DFPT Γ-point phonons, permittivity and Born charges with their ground state (24 atoms, 32 k-points, 256-point k-mesh for the field's response in a reduced basis): 16 min on 16 vCPUs (AMD EPYC)."]}}